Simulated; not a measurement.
{"formula": "Ir(HF2)F4", "space_group": "C2/m", "property": "effective masses", "method": {"name": "r²SCAN+rVV10 without spin–orbit coupling or phonons, as the bare bands' conductivity masses, averaged over each edge's carriers at 300 K", "program": "The DFT code and BoltzTraP2 26.3.1"}, "notes": ["A carrier's mass is the harmonic mean over directions.", "The distance to the next band is the least at one k-point, among the states within 0.1 eV of the edge.", "Spin–orbit coupling on its heavy atoms can change the masses markedly.", "The moments are held in their order, which a real crystal may have lost at 300 K. Another order, even of nearly the same energy, can halve or double a heavy mass.", "Values are capped at 50 mₑ. A heavier mass is only rough, and the interpolation's noise can make it far too light.", "The remaining notes are on the crystal's structure and ground state.", "Without a U, the gap in r²SCAN+rVV10 of a compound with moments on an open d shell can be several times too narrow.", "The magnetic orders were compared without spin–orbit coupling, which is strong on Ir, and can change which is lowest.", "r²SCAN+rVV10 can choose the wrong magnetic order, or give one to a crystal that really has none."], "caution": "Some of these results are doubtful; see the notes after them.", "structure": {"cell": {"a": 4.995, "b": 8.357, "c": 5.288, "beta": 118.26}, "sites": [["Ir", "2a", 0, 0, 0], ["H", "2c", 0, 0, 0.5], ["F", "4i", 0.1752, 0, 0.7385], ["F", "8j", 0.235, 0.34, 0.7735]], "relaxed_in": "r²SCAN+rVV10", "starting_structure": "a calculated one from the Alexandria database"}, "values": {"electron_mass_mₑ": 22, "electron_masses_by_direction_mₑ": {"at 4° from a": 14, "at 4° from the normal to the ab plane": 28, "along b": 36}, "electron_density_of_states_mass_mₑ": 13, "effective_density_of_conduction_states_at_300_K_per_cm3": 1.2e+21, "distance_to_the_next_conduction_band_of_its_spin_eV": 0.5, "hole_mass_mₑ": 36, "hole_masses_by_direction_mₑ": {"at 3° from [101]": 30, "along b": 31, "along [10−1]": "over 50"}, "hole_density_of_states_mass_mₑ": 20, "effective_density_of_valence_states_at_300_K_per_cm3": 2.2e+21, "distance_to_the_next_valence_band_of_its_spin_eV": 0.41}, "ground_state": {"method": "r²SCAN+rVV10", "program": "dft", "energy_above_hull_meV_per_atom": 29, "magnetic_order": "antiferromagnetic"}, "notes_on_the_results": {"notes": ["Holes: 30.4 mₑ at 3° from [101], 30.7 along b and 55 along [10−1], with a harmonic mean of 35.9. Their density-of-states mass, with all bands and valleys, is 19.6 mₑ. At the edge's own wavevector, the next band of its spin lies 0.55 eV lower. Among the states within 0.1 eV of the edge, that vertical distance falls to about 0.41 eV.", "The gap of these bands, 0.47 eV, is well under HSE06's, 1.88, so their edges may be other states than the real ones, or have other shapes.", "The magnetic cell is twice as large as the crystal's primitive cell. That folds the bands, so the next band can be the same one, brought from another wavevector.", "The remaining notes are on the crystal's structure and ground state.", "By the formula's charges, its Ir has four 5d electrons, and in an octahedron spin–orbit coupling usually leaves such an ion with no moment (J = 0). So the real crystal may well have no moments on Ir, and no order of them. In our tests K₂OsBr₆ and Ba₂YIrO₆ kept their moments even with the coupling, though both are really non-magnetic (Warzanowski et al., doi:10.1103/PhysRevB.108.125120, 2023; and Hammerath et al., arXiv:1707.06027, 2017)."], "on_the_method": {"known_error": "We have no test on magnets or on bands as narrow as its electrons' and holes', whose masses depend strongly on the functional, and whose real carriers often hop as small polarons."}}, "run_times": {"this_property": ["r²SCAN+rVV10 single point with band energies, 5 runs (16 atoms, 256 k-points, spin-polarised): from 6 s (bands at 1 k-point) to 72 s (bands at 320 k-points) on 16 vCPUs, summing to 2.9 min.", "BoltzTraP2, band interpolation and Boltzmann transport (16 atoms, 6 bands, 83 irreducible k-points): 5 s on 4 vCPUs (Intel Xeon).", "Together these used 46 vCPU-minutes."]}}